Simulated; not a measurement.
{"formula": "C20H12Cl2N2", "space_group": "P-1", "property": "refractive index and optical absorption", "method": {"name": "r²SCAN+rVV10 by independent particles, moved to HSE06's gap, without excitons, local fields, phonons or spin–orbit coupling", "program": "dft", "known_error": "In our tests on three crystals of molecules or rare-gas atoms the refractive index was 6 to 9% too high, partly because their relaxed cells are denser than the measured ones."}, "notes": ["Local fields, which are strong in a molecule or a molecular ion, would lower the index most along its bonds, and can halve the birefringence.", "The onsets rest on HSE06's gap, which is too narrow in such crystals, and leave out excitons, which lower a real edge and so take back much of that error, or reverse it. In our two tests, that gap lay 0.3 and 0.4 eV above the measured edge of absorption.", "The remaining notes are on the crystal's structure and ground state.", "In a crystal of molecules, the gap in r²SCAN+rVV10 was typically 35 to 45% narrower than by G₀W₀ in our tests."], "structure": {"cell": {"a": 5.902, "b": 11.762, "c": 11.522, "alpha": 104.67, "beta": 90.41, "gamma": 97.46}, "sites": [["C", "2i", 0.0217, 0.1764, 0.4012], ["C", "2i", 0.0357, 0.2752, 0.8169], ["C", "2i", 0.0756, 0.9402, 0.3081], ["C", "2i", 0.1141, 0.8148, 0.2678], ["C", "2i", 0.1342, 0.0293, 0.6478], ["C", "2i", 0.1609, 0.9113, 0.5997], ["C", "2i", 0.1599, 0.583, 0.226], ["C", "2i", 0.187, 0.1458, 0.9346], ["C", "2i", 0.2318, 0.1482, 0.3575], ["C", "2i", 0.2132, 0.2485, 0.8931], ["C", "2i", 0.1873, 0.4631, 0.2118], ["C", "2i", 0.2576, 0.0297, 0.312], ["C", "2i", 0.3227, 0.6732, 0.2991], ["C", "2i", 0.3499, 0.1266, 0.0123], ["C", "2i", 0.3709, 0.4351, 0.2675], ["C", "2i", 0.4078, 0.3319, 0.932], ["C", "2i", 0.425, 0.6871, -0.0073], ["C", "2i", 0.4661, 0.4758, 0.6615], ["C", "2i", 0.4567, 0.79, 0.9529], ["C", "2i", 0.4893, 0.3582, 0.6459], ["H", "2i", 0.0358, 0.0808, 0.9087], ["H", "2i", 0.0635, 0.3949, 0.1557], ["H", "2i", 0.2775, 0.0975, 0.6486], ["H", "2i", 0.2756, 0.6214, 0.9631], ["H", "2i", 0.3197, 0.8873, 0.5607], ["H", "2i", 0.3735, 0.2173, 0.3601], ["H", "2i", 0.3264, 0.0485, 0.0467], ["H", "2i", 0.3219, 0.5006, 0.6195], ["H", "2i", 0.4204, 0.006, 0.2778], ["H", "2i", 0.3668, 0.2881, 0.5913], ["H", "2i", 0.4258, 0.413, 0.9027], ["H", "2i", 0.3925, 0.343, 0.2555], ["N", "2i", -0.0134, 0.6116, 0.1665], ["N", "2i", 0.2934, 0.7885, 0.3194], ["Cl", "2i", 0.0157, 0.6758, 0.5426], ["Cl", "2i", 0.2579, 0.8127, 0.8517]], "relaxed_in": "r²SCAN+rVV10", "starting_structure": "a measured one from the Crystallography Open Database"}, "values": {"refractive_index_at_long_wavelengths": 1.93, "electronic_permittivity": 3.71, "refractive_index_at_589_nm": 2.03, "refractive_index_at_589_nm_by_polarisation": {"at 30° from c": 1.66, "at 53° from a": 2.03, "at 34° from b": 2.35}, "birefringence_at_long_wavelengths": 0.544, "birefringence_at_589_nm": 0.693, "abbe_number": 10, "onset_of_direct_absorption_at_1_per_μm_eV": 3.38, "onset_above_band_gap_eV": 0.11, "onset_of_direct_absorption_at_10_per_μm_eV": 3.45, "direct_absorption_at_589_nm_per_μm": 0, "efficiency_of_an_ideal_solar_cell_0.5_μm_thick_by_direct_absorption_percent": 1.7}, "ground_state": {"method": "r²SCAN+rVV10", "program": "dft", "energy_above_hull_meV_per_atom": 290, "magnetic_order": "none"}, "notes_on_the_results": {"notes": ["Every transition is moved up by 0.68 eV, which makes the least direct gap 3.38 eV, as in HSE06. The band gap in HSE06 is 3.27 eV, and without phonons nothing is absorbed between the two.", "The transition across r²SCAN+rVV10's least direct gap, at Γ, is forbidden or nearly so: its Kane energy 2|p|²/m is under 0.01 eV. The first transition at that point whose mean Kane energy is 1 eV or more lies 0.06 eV higher. But absorption is strong just above that gap, so the transition across the least direct gap doesn't describe the edge.", "Some polarisation reaches 1 per μm at 3.38 eV, and at 3.65 eV all of them do, a spread of 0.27 eV. The first polarisation lies at 34° from b and the last at 45° from c, 86° apart.", "Up to 10 eV, the mean ε₂, smoothed by 0.1 eV, has peaks of 5.4 at 3.6 eV, 4.8 at 4.5 eV and 3.3 at 6.0 eV.", "The remaining notes are on the crystal's structure and ground state.", "Its volume ends 6% smaller than in the measured structure from which it began. The calculation leaves out thermal and zero-point expansion."]}, "run_times": {"this_property": ["HSE06 single point with band energies (72 atoms, 12 k-points, bands at 4 k-points): 56 s on 32 vCPUs (Intel Xeon).", "r²SCAN+rVV10 single point with independent-particle optics (72 atoms, 24 k-points, 12-point k-mesh for the optics, 297 bands, k·p interpolation between the k-points): 81 s on 16 vCPUs (Intel Xeon).", "r²SCAN+rVV10 single point with independent-particle optics (72 atoms, 24 k-points, 1 k-point for the optics, 103 empty bands): 47 s on 16 vCPUs (Intel Xeon).", "Together these used 64 vCPU-minutes."]}}